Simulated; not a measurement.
{"formula": "Sc8CSe4S3", "space_group": "R-3m", "property": "orbital make-up of the electronic states", "method": {"name": "r²SCAN, with Löwdin's projections of the states", "program": "our DFT code", "known_error": "In our tests on 61 crystals, our DFT code and VASP agreed within 0.05 eV on a centre and 1 point on a share nine times in ten, but another choice of orbitals often changes a share by 10 to 60% of itself, and typically moves a centre by 0.1 eV, or by 0.3 for an early metal's d and 0.7 for a metal's p."}, "notes": ["Our DFT code projects the states on free atoms' orbitals, made orthogonal by Löwdin's method, and our own script averages over energy, so counts and shares are approximate.", "A shell's centre is the mean energy of the middle 80% of its filled states, over all its element's atoms, and its marks are the means around their 10% and 90% points. Its count includes its share of the bonds, so a formally empty shell has one too.", "Energies are from the Fermi level, and states are counted down to −17 eV. A shell may have gaps between its marks, so its centre is a mean and needn't be a level. Weight in a distant band can pull a mark far out, and the centre too.", "Densities of states are of both spins, and are converged to about 5%, except beside narrow peaks and in dips. Those at the Fermi level are averaged over about 0.1 eV, so beside a steep edge they take in its tail.", "The rest of the states lies in shells that aren't named, such as most elements' outer s, or in no orbital, as between the atoms. Most metals' empty p shells aren't projected on, so their neighbours' counts and shares take in part of that weight.", "The d shell of Sc is wide enough to take in part of the neighbours' states, so its weight in the filled states and at the Fermi level can be too high.", "These states are calculated without spin–orbit coupling, which would split Se 4p."], "values": {"filled_shells": {"Sc 3d": {"electrons_per_atom": 1.9, "centre_eV": -3.43, "lower_mark_eV": null, "upper_mark_eV": -0.3}, "C 2p": {"electrons_per_atom": 3.5, "centre_eV": -3.01, "lower_mark_eV": -3.9, "upper_mark_eV": -2.6}, "Se 4p": {"electrons_per_atom": 4.8, "centre_eV": -4.67, "lower_mark_eV": -6.4, "upper_mark_eV": -3.0}, "S 3p": {"electrons_per_atom": 4.7, "centre_eV": -5.74, "lower_mark_eV": -6.8, "upper_mark_eV": -4.4}}, "states_at_the_fermi_level_per_eV_per_atom": 0.38, "mean_states_per_eV_per_atom_in_ranges_from_the_fermi_level": {"−1.5 to 0 eV": 0.24, "−0.3 to 0 eV": 0.34, "0 to 0.3 eV": 0.46, "0 to 1.5 eV": 0.77}, "shares_at_the_fermi_level_percent": {"Sc 3d": 88, "Se 4p": 4, "S 3p": 2, "C 2p": 1, "the rest": 6}, "states_at_the_fermi_level_per_eV_per_atom_of_its_element": {"Sc 3d": 0.66, "C 2p": 0.039, "Se 4p": 0.065, "S 3p": 0.035}}, "structure": {"cell": {"a": 7.413, "c": 18.566}, "sites": [["Sc", "6c", 0, 0, 0.2585], ["Sc", "18h", 0.1516, 0.8484, 0.0702], ["C", "3a", 0, 0, 0], ["Se", "3b", 0, 0, 0.5], ["Se", "9d", 0.5, 0, 0.5], ["S", "9e", 0.5, 0, 0]], "relaxed_in": "r²SCAN", "starting_structure": "a calculated one from the Alexandria database"}, "ground_state": {"method": "r²SCAN", "program": "our DFT code", "energy_above_hull_meV_per_atom": 15, "magnetic_order": "none"}, "notes_on_the_results": {"notes": ["Part of Sc 3d lies far down, among the s bands, which pull its lower mark down to −9.4 eV, so that isn't given as a value.", "Within 1.5 eV of the Fermi level the density of states, per eV and atom and averaged over about 0.1 eV, is highest (1.40) at the upper end of that range. Within 1.5 eV of the Fermi level it is lowest (0.068) at the lower end of that range."]}, "run_times": {"this_property": ["Our DFT code, r²SCAN single point with density of states (16 atoms, 6×6×6 k-mesh, 11×11×11 k-mesh for the density of states): 25 s on 16 vCPUs (AMD EPYC)."]}}